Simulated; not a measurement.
{"formula": "IrO2", "space_group": "P4_2/mnm", "property": "relaxed structure and ground state", "method": {"name": "MS2", "program": "VASP 6.6.1", "in_general": "The crystal is relaxed with density functional theory in VASP, a plane-wave PAW code, using MS2, a meta-GGA functional, with spin. DFT starts from a learned potential's guess (PET-MAD or PET-OMat) where that lies near the starting structure, and from the starting structure too where the guess goes far. A few collinear magnetic orders are tried wherever a moment survives, and the relaxation keeps the starting symmetry unless such an order lowers it. All this is at 0 K, for perfectly ordered crystals, without zero-point energy, spin–orbit coupling, a Hubbard U or long-range dispersion forces. VASP gives the energies, forces and stresses, and our own optimiser moves the atoms and the cell, with the stress corrected for the finite cutoff. In our tests, runs on one structure settled in states up to 0.17 eV per atom apart, and volumes were up to 8% too small."}, "values": {"volume_Å3_per_atom": 10.58, "density_g_per_cm3": 11.73, "formation_energy_eV_per_atom": -0.773, "band_gap_eV": 0.0, "magnetic_order": "none"}, "structure": {"cell": {"a": 4.483, "c": 3.159}, "sites": [["Ir", "2a", 0, 0, 0], ["O", "4f", 0.3085, 0.3085, 0]], "relaxed_in": "MS2", "starting_structure": "a measured one from the Crystallography Open Database", "before_relaxation": {"space_group": "P4_2/mnm", "cell": {"a": 4.505, "c": 3.159}, "sites": [["Ir", "2a", 0, 0, 0], ["O", "4f", 0.3077, 0.3077, 0]]}}, "measured": ["Measured at an unlisted temperature: a = 4.505 Å and c = 3.159 Å (Bolzan et al., Acta Crystallographica B, 1997; COD 2101854). The relaxed volume is 1.0% smaller. In the measured cell, the relaxed fractional coordinates put every atom within 0.01 Å of its measured place."], "notes_on_the_results": {"notes": ["Relaxed IrO₂: space group P4_2/mnm, 6 atoms in the primitive cell, 10.58 Å³ per atom, 11.73 g/cm³", "Neighbours: Ir has 6 O (2 at 1.96 and 4 at 1.99 Å) [IrO₆ octahedron, angles 75 to 105°]. O has 3 Ir (1 at 1.96 and 2 at 1.99 Å). The shortest Ir–Ir distance is 3.16 Å.", "Formation energy: −0.773 eV per atom, from fcc Ir (space group Fm-3m) and O₂ molecules.", "Magnetism: no moments.", "This is the lowest state found from seven collinear starts. On the structure relaxed from parallel spins, rougher runs with fewer k-points give the states these energies in meV per Ir: parallel, −1.9; no moments, 0. With each relaxed and with the full k-points, none of them keeps its moments.", "Band gap (MS2): none, so it is a metal. The density of states at the Fermi level, averaged over about 0.1 eV, is 0.47 per eV per atom."]}, "run_times": {"this_calculation": ["VASP, MS2 single point, 12 runs: from 37 s (6 atoms, 192 k-points, light settings) to 6.7 min (12 atoms, 96 k-points, spin-polarised, light settings) on 4 vCPUs (AMD EPYC), summing to 37 min.", "The learned potential PET-OMat, finite-difference Hessian to precondition DFT's relaxation, 2 runs (6 atoms): 9 to 10 s each on 4 vCPUs (AMD EPYC).", "VASP, MS2 relaxation (6 atoms, 300 k-points, 3 steps): 2.5 min on 4 vCPUs (AMD EPYC).", "VASP, MS2 relaxation (6 atoms, 700 k-points, 3 steps): 60 s on 16 vCPUs (Intel Xeon).", "VASP, MS2 single point with band energies (6 atoms, 648 k-points, bands at 183 k-points): 5.4 min on 4 vCPUs (AMD EPYC).", "Together these used 3.3 vCPU-hours."]}}